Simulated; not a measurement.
{"formula": "Sn", "space_group": "Fd-3m", "property": "the optical frequencies, with the atoms that move in each", "method": {"name": "lattice dynamics at Γ, starting from the crystal as relaxed in LAK", "program": "VASP 6.6.1", "run_in": "LAK", "as_run": ["VASP calculated the vibrations at Γ from displacements in LAK, for the relaxed crystal."], "in_general": "The harmonic frequencies at the zone centre of the primitive cell are calculated in the ground state's own method and magnetic order, for a metal or an insulator. They leave out the longitudinal shift, anharmonicity and the rest of the zone, so they can't show that a crystal is stable. Against 15 or more crystals' measurements, r²SCAN's and HSE06's highest frequency was typically 2 or 3% off, more if soft. Our DFT code gives the force constants, or VASP the forces on displaced atoms, from which our own scripts take them. The scripts impose the crystal's symmetry and the acoustic sum rule, and find the modes."}, "notes": ["VASP calculated the vibrations at Γ from displacements in LAK, for the relaxed crystal."], "structure": {"origin_choice": 2, "cell": {"a": 6.738}, "sites": [["Sn", "8a", 0.125, 0.125, 0.125]], "relaxed_in": "LAK", "starting_structure": "a measured one from the Crystallography Open Database"}, "values": {"lowest_optical_vibration_at_Γ_in_cm⁻¹": 176, "highest_vibration_at_Γ_without_the_longitudinal_shift_in_cm⁻¹": 176}, "notes_on_the_results": {"notes": ["Optical vibrations at Γ in cm⁻¹: 176 (×3).", "The root mean square of all the frequencies at Γ, with the three acoustic ones as zero, is 125 cm⁻¹."]}, "run_times": {"this_calculation": ["VASP, LAK forces in one displaced cell for Γ phonons (2 atoms, 14×14×14 k-mesh): 2.5 min on 16 vCPUs (AMD EPYC)."]}}